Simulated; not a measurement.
{"formula": "Sr2InO3F", "space_group": "P4/nmm", "property": "phonon spectrum", "method": {"name": "harmonic phonons by finite displacements in r²SCAN", "program": "Our DFT code for the forces and phonopy 4.13 for the interpolation, with our own scripts for the force constants and sums", "known_error": "In our tests of r²SCAN, 11 of 136 crystals with a measured structure had an imaginary mode, and in 7 crystals whose lowest mode was at 20i to 73i cm⁻¹, VASP's lay within 9 cm⁻¹ of it."}, "notes": ["The force constants are from frozen waves at 8 distinct wavevectors, on a superlattice that is at least 11 Å across.", "The LO–TO splitting is from Born charges and ε∞ found by perturbation theory in our DFT code with r²SCAN.", "The optical frequencies at Γ are without the shift of the longitudinal modes.", "The zone's boundary is listed only where a wave doubles the cell.", "The dispersion's lines are in the reciprocal axes of the conventional cell, and run from Γ up to the wave that doubles the primitive cell. A point with * is interpolated, which is least sure for the lowest branches, and can make a real mode imaginary. At ζ = 0 the longitudinal modes have their shift for that direction.", "A negative frequency is an imaginary one.", "The remaining notes are on the crystal's structure and ground state.", "The gap in r²SCAN is typically 20 to 30% too narrow, by our tests."], "caution": "Some of these results are doubtful; see the notes after them.", "values": {"has_imaginary_modes": true, "most_imaginary_frequency_cm-1": -118, "most_imaginary_at": "M", "highest_frequency_cm-1": 740, "optical_frequencies_at_gamma_cm-1": [-41, -41, 21, 21, 23, 23, 39, 39, 96, 96, 105, 105, 117, 123, 160, 160, 162, 162, 169, 171, 189, 189, 200, 202, 209, 272, 272, 272, 272, 278, 288, 371, 410, 592, 621, 656, 656, 656, 656], "highest_longitudinal_frequency_at_gamma_cm-1": 708, "frequencies_at_zone_boundary_cm-1": {"M": [-118, -118, -66, -66, -55, -55, -6, -6, 112, 112, 112, 112, 115, 115, 146, 146, 148, 148, 169, 169, 176, 176, 193, 193, 261, 261, 275, 275, 292, 292, 292, 292, 297, 297, 418, 418, 488, 488, 550, 550, 740, 740], "A": [-103, -103, -98, -98, -40, -40, -22, -22, 111, 111, 115, 115, 119, 119, 145, 145, 151, 151, 169, 169, 174, 174, 193, 193, 261, 261, 275, 275, 290, 290, 295, 295, 295, 295, 418, 418, 488, 488, 550, 550, 740, 740], "X": [-53, -53, 60, 60, 80, 80, 81, 81, 96, 96, 103, 103, 110, 110, 131, 131, 140, 140, 171, 171, 182, 182, 214, 214, 244, 244, 258, 258, 292, 292, 294, 294, 320, 320, 380, 380, 554, 554, 657, 657, 692, 692], "R": [-48, -48, 59, 59, 73, 73, 81, 81, 95, 95, 98, 98, 110, 110, 131, 131, 158, 158, 171, 171, 173, 173, 210, 210, 244, 244, 259, 259, 292, 292, 294, 294, 321, 321, 380, 380, 554, 554, 657, 657, 692, 692], "Z": [-40, -40, 20, 20, 21, 21, 22, 22, 45, 45, 61, 74, 74, 78, 127, 127, 142, 142, 142, 172, 172, 179, 188, 188, 191, 197, 201, 201, 272, 272, 272, 272, 288, 370, 410, 423, 592, 656, 656, 656, 656, 660]}, "dispersion_cm-1": {"(ζ, 0, 0)": {"ζ = 0": [-41, 0, 0, 0, 5, 21, 23, 23, 39, 39, 96, 96, 100, 105, 117, 123, 146, 160, 160, 162, 164, 169, 171, 189, 189, 200, 202, 209, 272, 273, 273, 278, 288, 371, 386, 410, 592, 621, 656, 656, 656, 708], "ζ = 1/4*": [-40, 25, 33, 41, 44, 63, 65, 67, 71, 84, 93, 96, 96, 107, 119, 125, 153, 157, 161, 161, 171, 182, 187, 211, 223, 223, 229, 238, 264, 281, 282, 285, 313, 368, 370, 386, 569, 574, 656, 656, 692, 700], "ζ = 5/12*": [-56, -42, 57, 58, 72, 77, 83, 84, 91, 93, 97, 103, 109, 114, 120, 136, 140, 144, 165, 178, 179, 182, 205, 219, 240, 244, 253, 254, 290, 290, 291, 291, 314, 335, 376, 383, 554, 558, 657, 657, 693, 693], "ζ = 1/2": [-53, -53, 60, 60, 80, 80, 81, 81, 96, 96, 103, 103, 110, 110, 131, 131, 140, 140, 171, 171, 182, 182, 214, 214, 244, 244, 258, 258, 292, 292, 294, 294, 320, 320, 380, 380, 554, 554, 657, 657, 692, 692]}, "(ζ, ζ, 0)": {"ζ = 0": [-41, 0, 0, 0, 5, 21, 23, 23, 39, 39, 96, 96, 100, 105, 117, 123, 146, 160, 160, 162, 164, 169, 171, 189, 189, 200, 202, 209, 272, 273, 273, 278, 288, 371, 386, 410, 592, 621, 656, 656, 656, 708], "ζ = 1/4": [-92, -53, -35, -23, 20, 51, 69, 70, 80, 86, 88, 113, 115, 126, 130, 139, 147, 154, 168, 169, 182, 200, 217, 218, 223, 238, 243, 253, 254, 262, 264, 279, 317, 347, 388, 405, 559, 565, 592, 592, 727, 730], "ζ = 1/2": [-118, -118, -66, -66, -55, -55, -6, -6, 112, 112, 112, 112, 115, 115, 146, 146, 148, 148, 169, 169, 176, 176, 193, 193, 261, 261, 275, 275, 292, 292, 292, 292, 297, 297, 418, 418, 488, 488, 550, 550, 740, 740]}, "(0, 0, ζ)": {"ζ = 0": [-41, -41, 0, 0, 0, 21, 21, 23, 23, 39, 39, 96, 96, 105, 105, 117, 136, 160, 160, 162, 162, 169, 182, 189, 189, 200, 202, 209, 272, 272, 273, 273, 288, 369, 410, 423, 592, 656, 656, 656, 656, 660], "ζ = 1/4*": [-41, -41, 14, 14, 21, 21, 23, 23, 35, 41, 41, 83, 83, 100, 117, 117, 140, 150, 150, 169, 169, 176, 183, 189, 189, 200, 201, 205, 272, 272, 273, 273, 288, 369, 410, 423, 592, 656, 656, 656, 656, 660], "ζ = 1/2": [-40, -40, 20, 20, 21, 21, 22, 22, 45, 45, 61, 74, 74, 78, 127, 127, 142, 142, 142, 172, 172, 179, 188, 188, 191, 197, 201, 201, 272, 272, 272, 272, 288, 370, 410, 423, 592, 656, 656, 656, 656, 660]}}, "density_of_states": {"bin_width_cm-1": 40, "percent_of_modes": [4, 9, 12, 12, 10, 7, 10, 8, 1, 4, 2, 0, 0, 3, 3, 1, 2, 2, 2], "percent_imaginary": 7.4}, "mean_frequency_cm-1": null, "zero_point_energy_meV_per_atom": null, "vibrational_entropy_J_per_K_mol_atoms": null, "isochoric_heat_capacity_J_per_K_mol_atoms": null}, "structure": {"origin_choice": 2, "cell": {"a": 4.101, "c": 13.103}, "sites": [["Sr", "2c", 0.25, 0.25, 0.1023], ["Sr", "2c", 0.25, 0.25, 0.3793], ["In", "2c", 0.25, 0.25, 0.7628], ["O", "2c", 0.25, 0.25, 0.9227], ["O", "4f", 0.75, 0.25, 0.2647], ["F", "2c", 0.25, 0.25, 0.5653]], "relaxed_in": "r²SCAN", "starting_structure": "a calculated one from the Open Quantum Materials Database"}, "ground_state": {"method": "r²SCAN", "program": "our DFT code", "energy_above_hull_meV_per_atom": 76, "magnetic_order": "none"}, "notes_on_the_results": {"notes": ["There are imaginary modes at 8 of the 8 wavevectors that were calculated. The lowest calculated mode is 118i cm⁻¹ at M. It has 48% of its kinetic energy on O, 36% on F and 14% on Sr, and moves the atoms mostly perpendicular to c. So the crystal would distort at 0 K, unless zero-point motion prevents it. Heat can make such a structure stable, which harmonic phonons can't show.", "The sums over the modes don't count as values, since they need every mode to be real. With every imaginary mode, which is 7.4% of all, taken as a real one of the same size, the sums over the zone give a mean frequency of 238 cm⁻¹, a zero-point energy of 44.2 meV per atom, and at 298 K an entropy of 31.7 and a heat capacity of 21.6 J/(K·mol of atoms). The lowest gap in the spectrum runs from 423 to 488 cm⁻¹."]}, "run_times": {"this_property": ["Our DFT code, r²SCAN single point (14 atoms, 128 k-points): 9 s on 4 vCPUs (AMD EPYC).", "Our DFT code, r²SCAN single point, 54 runs: from 9 s (14 atoms, 128 k-points) to 45 s (56 atoms, 32 k-points) on 16 vCPUs, summing to 20 min.", "Our DFT code, r²SCAN DFPT permittivity and Born charges with their ground state (14 atoms, 50 k-points, further k-points of its own for the field's response): 11 s on 16 vCPUs (AMD EPYC).", "phonopy, phonon spectrum and thermal properties from given force constants (14 atoms): 5 s on 4 vCPUs (Intel Xeon).", "phonopy, phonon density of states from given force constants (14 atoms): 2 s on 4 vCPUs (Intel Xeon).", "phonopy, phonon dispersion from given force constants (14 atoms): 2 s on 4 vCPUs (Intel Xeon).", "Together these used 5.3 vCPU-hours."]}}